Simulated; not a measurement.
{"formula": "Y2Ir4GaSi3", "space_group": "P-4m2", "property": "electric field gradients and quadrupole couplings", "method": {"name": "r²SCAN", "program": "dft", "known_error": "These runs use's own PAW data, which differ from the ground state's."}, "notes": ["The gradients are for atoms at rest. Vzz is the tensor's principal value of largest size. A coupling is the size of eQVzz/h, for the isotope's tabulated quadrupole moment Q (Stone, IAEA, INDC(NDS)-0833, 2021). A site's number counts its element's sites in the structure's order.", "Spin–orbit coupling is left out, which can move the gradients at and beside Ir. In our tests it moved some heavy elements' by next to nothing, and Bi's in Bi₂Se₃ by over half."], "caution": "Some of these results are doubtful; see the notes after them.", "values": {"sites": {"Y": {"Vzz_1e21_V_per_m2": 4.22, "asymmetry": 0.0}, "Ir1": {"Vzz_1e21_V_per_m2": 11.8, "asymmetry": 0.0, "Vzz_axis": "along c", "isotope": "191Ir", "quadrupole_coupling_size_MHz": 233, "highest_NQR_line_MHz": 116}, "Ir2": {"Vzz_1e21_V_per_m2": 12.0, "asymmetry": 0.0, "Vzz_axis": "along c", "isotope": "191Ir", "quadrupole_coupling_size_MHz": 238, "highest_NQR_line_MHz": 119}, "Ir3": {"Vzz_1e21_V_per_m2": 12.1, "asymmetry": 0.25, "Vzz_axis": "at right angles to c", "isotope": "191Ir", "quadrupole_coupling_size_MHz": 239, "highest_NQR_line_MHz": 121}, "Ga": {"Vzz_1e21_V_per_m2": -2.3, "asymmetry": 0.0, "isotope": "69Ga", "quadrupole_coupling_size_MHz": 9.52, "highest_NQR_line_MHz": 4.76}, "Si1": {"Vzz_1e21_V_per_m2": -1.05, "asymmetry": 0.0}, "Si2": {"Vzz_1e21_V_per_m2": -2.49, "asymmetry": 0.06}}}, "structure": {"cell": {"a": 4.115, "c": 9.936}, "sites": [["Y", "2g", 0, 0.5, 0.2513], ["Ir", "1a", 0, 0, 0], ["Ir", "1b", 0.5, 0.5, 0], ["Ir", "2g", 0, 0.5, 0.6365], ["Ga", "1c", 0.5, 0.5, 0.5], ["Si", "1d", 0, 0, 0.5], ["Si", "2g", 0, 0.5, 0.8717]], "relaxed_in": "r²SCAN", "starting_structure": "a calculated one from the Alexandria database"}, "ground_state": {"method": "r²SCAN", "program": "dft", "energy_above_hull_meV_per_atom": 9, "magnetic_order": "none"}, "notes_on_the_results": {"notes": ["By Löwdin's projections in the DFT code, Ir1's d orbitals hold 8.11 electrons, and dxy + dx²−y² − (dxz + dyz)/2 − dz² is −0.22, with z along the axis of Vzz; Ir2's d orbitals hold 8.11 electrons, and dxy + dx²−y² − (dxz + dyz)/2 − dz² is −0.20, with z along the axis of Vzz; Ir3's d orbitals hold 8.18 electrons, and dxy + dx²−y² − (dxz + dyz)/2 − dz² is −0.05, with z along the axis of Vzz. These counts move charge from anions to cations, so they compare only between sites with like neighbours, and to about 0.03 electron. A positive imbalance makes Vzz more positive, but uneven p orbitals, which aren't counted, often outweigh it.", "The gradient at Ir1, Ir2 and Ir3 is less sure than the known error says.", "At Y, Ga, Si1 and Si2, a coarser mesh of k-points may change the gradient by up to a quarter, or by 0.04 × 10²¹ V/m² where it is small."]}, "run_times": {"this_property": ["r²SCAN single point with electric field gradients (10 atoms, 2,352 k-points): 2.8 min on 4 vCPUs (Intel Xeon).", "r²SCAN single point with electric field gradients on a coarser k-mesh as a check (10 atoms, 1,152 k-points): 31 s on 4 vCPUs (Intel Xeon).", "r²SCAN single point (10 atoms, 576 k-points): 36 s on 4 vCPUs (AMD EPYC).", "Together these used 16 vCPU-minutes."]}}